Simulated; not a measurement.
{"formula": "LaNi2Pt3", "space_group": "P6/mmm", "property": "magnetic moments under pressure", "method": {"name": "r²SCAN, from cells of slightly less and more volume with the shape and atoms relaxed, at 0 K", "program": "dft", "known_error": "In our tests of r²SCAN on three strongly magnetic metals, the net moment's fall with pressure was within 12% of the measured one in two of them, but three times too small in YFe₂, and in 29 crystals whose d ln m/d ln V was 1 or more, another meta-GGA found no magnetic order in half, and typically differed by a factor of two in the rest."}, "notes": ["The values leave out spin–orbit coupling."], "caution": "Some of these results are doubtful; see the notes after them.", "values": {"log_moment_slope_with_log_volume": null, "hydrostatic_bulk_modulus_GPa": 173}, "structure": {"cell": {"a": 5.365, "c": 4.05}, "sites": [["La", "1a", 0, 0, 0], ["Ni", "2c", "1/3", "2/3", 0], ["Pt", "3g", 0.5, 0, 0.5]], "relaxed_in": "r²SCAN", "starting_structure": "a calculated one from the Open Quantum Materials Database"}, "ground_state": {"method": "r²SCAN", "program": "dft", "energy_above_hull_meV_per_atom": 0, "magnetic_order": "antiferromagnetic", "kind_of_order_is_decided_in_this_method": false}, "notes_on_the_results": {"notes": ["With 2% less and more volume (steps of 0.02 in ln V), and the shape and atoms relaxed, in the same magnetic order, the pressure changes by +3.59 and −3.33 GPa, which is a bulk modulus of 173 GPa. Each 1% of volume changes a by 0.35% and c by 0.30%.", "The integral of the spin density's size, which is 0.16 μB per atom, changes by −32.35% when squeezed and by +17.15% when stretched. Those make no single slope, as where the spin state changes. The squeezed side alone gives a d ln m/d ln V of 16.17 and the stretched side 8.58, and neither counts as a result.", "The remaining notes are on the crystal's structure and ground state.", "The magnetic order is undecided, since the lowest states are too close to rank with confidence. DFT often gives a metal weak moments that the real one lacks, so this one's may not be real.", "The moments vanish in a run with spin–orbit coupling, so the magnetic order that is given may exist only without it."]}, "run_times": {"this_property": ["r²SCAN relaxation in a fixed cell, 6 runs (12 atoms, 486 k-points, spin-polarised, 1 step): 15 to 23 s each on 16 vCPUs (AMD EPYC), summing to 1.8 min."]}}